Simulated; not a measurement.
{"formula": "BeCdSn2As4", "space_group": "I-4", "property": "surface energy and band edges", "of": {"face": "(1 0 1)", "terminations": ["half a plane of Cd, with As at 0.47 Å beneath it as cut", "half a plane of Cd, with As at 0.73 Å beneath it as cut"]}, "method": {"name": "r²SCAN+rVV10 on a slab, with HSE06 for the band edges that are marked so", "program": "dft", "known_error": "In our tests on ten faces, ionisation energies were on average 0.4 eV off in HSE06 and 0.8 in r²SCAN, and up to 1.1 and 1.7 too low (MgO), and seven faces' affinities 0.3 and 0.4 eV off on average, and up to 0.9 and 1.2; the surface energy is untested."}, "notes": ["The band edges given are the crystal's own.", "The surface stress is rough: in our test on one face of a metal, it went from 0.8 to 1.9 N/m with the mesh and the thickness.", "The cut leaves half of one plane on each side, and a face that ends in a whole plane can have very different values.", "The cut breaks 5.3 Cd–As (2.61 Å), 2.6 Be–As (2.28 Å) and 2.6 Sn–As (2.64 Å) bonds per nm², for the two new faces together.", "The slab's two sides differ, so its energy and stress are their means, and any pair of numbers is in the order of the terminations.", "The slab is bare and stoichiometric. A learned potential (PET-OMat) chose its cut and starting positions, from which r²SCAN+rVV10 relaxed it, with its middle held. A reconstruction may have been missed.", "The remaining notes are on the crystal's structure and ground state.", "With spin–orbit coupling a gap in r²SCAN+rVV10 is usually too narrow, so it needn't be nearer the real one than the gap without."], "caution": "Some of these results are doubtful; see the notes after them.", "values": {"mean_surface_energy_J_per_m2": 0.9, "ionisation_energy_eV": [4.85, 4.69], "electron_affinity_eV": [4.36, 4.2], "ionisation_energy_hse06_eV": [5.0, 4.72], "electron_affinity_hse06_eV": [4.16, 3.89], "work_function_eV": [4.8, 4.64], "mean_tensile_surface_stress_averaged_over_directions_N_per_m": 1.2, "outer_atoms_move_out_from_slab_middle_A": [{"Cd": -0.77}, {"Cd": -0.69}]}, "structure": {"cell": {"a": 5.817, "c": 11.733}, "sites": [["Be", "2a", 0, 0, 0], ["Cd", "2c", 0, 0.5, 0.25], ["Sn", "2b", 0, 0, 0.5], ["Sn", "2d", 0, 0.5, 0.75], ["As", "8g", 0.2238, 0.2248, 0.8854]], "relaxed_in": "r²SCAN+rVV10", "starting_structure": "a calculated one from the Open Quantum Materials Database", "slab": {"atoms": 64, "thickness_A": 20.8, "surface_cell": {"a": 5.82, "b": 13.1, "gamma": 90.0}}}, "ground_state": {"method": "r²SCAN+rVV10", "program": "dft", "energy_above_hull_meV_per_atom": 22, "magnetic_order": "none"}, "notes_on_the_results": {"notes": ["Relaxing forms new As–As bonds of 2.52 Å.", "It moves As atoms by up to 1.5 Å, so the values are of a face that has rearranged, and may no longer end as it was cut.", "The slab has no gap, because its faces have states of their own or charge passes between them. Moments or a larger reconstruction could open a gap and lower the energy.", "HSE06 was run on a mesh that is coarse for a slab with no gap, so its band edges are less sure.", "The values leave out spin–orbit coupling, which takes the crystal's gap from 0.49 to 0.39 eV, and can move both band edges.", "Another cut of this face, which the learned potential puts about as low or lower, wasn't calculated to the end or failed a check.", "The remaining notes are on the crystal's structure and ground state.", "In r²SCAN+rVV10, a gap as narrow as this crystal's is often half the real one, or less."]}, "run_times": {"this_property": ["The learned potential PET-OMat, first guess at the structure, which DFT may not use (8 atoms): 11 s on 4 vCPUs (AMD EPYC).", "The learned potential PET-OMat, screening and relaxations of candidate slabs, 3 runs (at most 128 atoms): from 60 s (1 face) to 8.2 min (14 faces) on 16 vCPUs, summing to 11 min.", "r²SCAN+rVV10 single point, 35 runs: from 11 s (8 atoms, 168 k-points) to 8.6 min (64 atoms, 50 k-points, cell with vacuum) on 16 vCPUs (Intel Xeon), summing to 92 min.", "r²SCAN+rVV10 single point, 2 runs (8 atoms): 53 s (140 k-points) and 54 s (150 k-points) on 4 vCPUs (Intel Xeon).", "r²SCAN+rVV10 relaxation in a fixed cell, 9 runs (cell with vacuum): from 1.7 min (48 atoms, 8 k-points, 6 steps) to 6.4 min (64 atoms, 21 k-points, 6 steps) on 16 vCPUs, summing to 34 min.", "r²SCAN+rVV10 single point with band energies, 3 runs (cell with vacuum): from 3.2 min (56 atoms, 12 k-points, bands at 17 k-points) to 7.7 min (112 atoms, 6 k-points, bands at 14 k-points) on 16 vCPUs (Intel Xeon), summing to 17 min.", "r²SCAN+rVV10 single point with band energies, 2 runs (8 atoms, bands at 1 k-point): 16 s (75 k-points) and 20 s (5×5×5 k-mesh) on 4 vCPUs (Intel Xeon).", "HSE06 single point with band energies (8 atoms, 75 k-points, bands at 1 k-point): 22 s on 16 vCPUs (Intel Xeon).", "HSE06 single point, 4 runs (cell with vacuum): from 4.1 min (40 atoms, 6 k-points) to 20 min (80 atoms, 4 k-points) on 16 vCPUs (Intel Xeon), summing to 47 min.", "Together these used 54 vCPU-hours.", "These runs were for 7 cuts of its faces together."]}}